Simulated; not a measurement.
{"formula": "BaCuAlP2", "space_group": "Cmme", "property": "effective masses", "method": {"name": "r²SCAN without spin–orbit coupling or phonons, as the bare bands' conductivity masses, averaged over each edge's carriers at 300 K", "program": "The DFT code and BoltzTraP2 26.3.1"}, "notes": ["A carrier's mass is the harmonic mean over directions.", "The distance to the next band is the least at one k-point, among the states within 0.1 eV of the edge.", "Coordinates of k are in the reciprocal axes of the conventional cell."], "caution": "Some of these results are doubtful; see the notes after them.", "values": {"electron_mass_mₑ": 0.33, "electron_masses_by_direction_mₑ": {"along c": 0.27, "along a": 0.33, "along b": 0.42}, "electron_density_of_states_mass_mₑ": 0.32, "effective_density_of_conduction_states_at_300_K_per_cm3": 4.6e+18, "conduction_bottom_at": "zone-boundary point k = (0, 1, 0)", "distance_to_the_next_conduction_band_eV": 0.12, "hole_mass_mₑ": 0.56, "hole_masses_by_direction_mₑ": {"along b": 0.29, "along c": 0.85, "along a": 1.2}, "hole_density_of_states_mass_mₑ": 0.63, "effective_density_of_valence_states_at_300_K_per_cm3": 1.2e+19, "valence_top_at": "zone-boundary point k = (0, 0, 0.5)", "distance_to_the_next_valence_band_eV": 0.31}, "structure": {"cell": {"a": 5.876, "b": 12.978, "c": 5.875}, "sites": [["Ba", "4g", 0, 0.25, 0.2488], ["Cu", "4c", 0, 0, 0], ["Al", "4b", 0.25, 0, 0.5], ["P", "8m", 0, 0.1091, 0.7159]], "relaxed_in": "r²SCAN", "starting_structure": "a calculated one from the Alexandria database"}, "ground_state": {"method": "r²SCAN", "program": "dft", "energy_above_hull_meV_per_atom": 99, "magnetic_order": "none"}, "notes_on_the_results": {"notes": ["The gap of these bands, 0.44 eV, is well under HSE06's with spin–orbit coupling, 0.86, so a light band's mass is probably too light.", "The remaining notes are on the crystal's structure and ground state.", "The crystal lies 99 meV per atom above another structure of this formula, one from our own calculations in space group P2.", "In r²SCAN, a gap as narrow as this crystal's is often half the real one, or less."], "on_the_method": {"known_error": "These bands' gap is far from HSE06's, which our tests don't cover, and a light band's mass can then be off by a factor of two or more."}}, "run_times": {"this_property": ["r²SCAN single point with band energies (10 atoms, 120 k-points, bands at 58 k-points): 16 s on 4 vCPUs (AMD EPYC).", "r²SCAN single point with band energies, 5 runs (10 atoms, 120 k-points): from 9 s (bands at 258 k-points) to 15 s (bands at 320 k-points) on 16 vCPUs (AMD EPYC), summing to 59 s.", "BoltzTraP2, band interpolation and Boltzmann transport (10 atoms, 5 bands, 755 irreducible k-points): 26 s on 4 vCPUs (AMD EPYC).", "Together these used 19 vCPU-minutes."]}}